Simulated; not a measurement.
{"subject": "Diffusion of one Ni adatom at an A step (with a square microfacet) of fcc Co(111)", "series": ["Adatoms at an A step (with a square microfacet) of fcc Co(111), in which the adatom changes", "Ni adatoms at an A step (with a square microfacet) of metals' close-packed faces, in which the substrate's metal changes"], "substrate": "The cell has Co₈₀ and one adatom, in 10.06 × 10.37 Å at 90°, and is 24.0 Å high. It was cut from the fcc crystal (a = 3.557 Å in RPBE), with close-packed rows along x, and its lowest 40 atoms are held. The slab is the vicinal (3 2 2) face, whose straight steps have no kinks and lie only four or five rows apart. In RPBE the slab's moments of over 0.3 μB are all parallel. The clean slab was relaxed in each semilocal method, also from one random shake, which found nothing lower by over 0.02 eV. No other reconstruction was tried, whatever the real face does.", "method": {"RPBE": "Plane-wave PAW in the DFT code, with a cutoff of 420 eV (the middle of a smooth one), 3 × 3 k-points centred on Γ, Gaussian smearing of 0.15 eV extrapolated to zero, and a dipole correction. Spin is collinear, with a free moment. Each site and saddle is converged to 0.03 eV/Å on DFT's own forces, and each saddle's DFT curvature along its path is negative or nearly zero, unless a doubt says otherwise. Forces had an SCF tolerance of 1e-6 eV an atom, which is looser than the default. Each energy had the default, and the program's search for lower electronic states. In a magnetic slab that search keeps the order of the slab's moments.", "r²SCAN+rVV10": "Converged in the same way at its own lattice constant (-1.5%), with a cutoff of 510 eV. Its points began at RPBE's, and it had no search of its own for other sites or paths.", "search": "The learned potential PET-OMat-S v1.0.0, corrected to this case's 36 RPBE points, proposed the structures. From 17 unlike places it found 7 sites and traced 5 paths between sites, and 3 exchanges with one surface atom, of which DFT followed the lowest if it came within about 0.6 eV of the hops. Every energy here is DFT's, but which sites a saddle joins, and the stability of each point in other directions, rest on that corrected potential.", "left_out": "The energies have no zero-point or thermal part, and no spin–orbit coupling. The cell is neutral, and the surface has no defects but those named."}, "known_errors": ["Against 5 measured barriers along steps, r²SCAN+rVV10's median error is 35% (0.27 eV), and against 10 measured Ehrlich–Schwoebel barriers it is 0.15 eV (120% of their mean size), with 0.68 eV the worst. PBEsol's are 39% and 136%, and RPBE's 30% and 98%. Always guessing the median measured value would err by 18% and 0.05 eV (44%), so both miss our marks. It was noticed afterwards that one measured descent probably counts from a trap at the step's brink. Counted so, r²SCAN+rVV10's median error falls to 0.10 eV (85%), which still misses. Real steps have kinks, at which descent can be easier. On flat faces, mostly of metals, r²SCAN+rVV10's barriers have a median error of 26% against 87 measurements, which misses our mark of 20%.", "Against 26 measured adsorption energies of metal atoms, nearly all on metals, r²SCAN+rVV10's median error is 26% (0.53 eV; always guessing the measured median gives 15%), and it binds too strongly in 21. That misses our mark of 10%.", "A harder search from other starts, begun on another potential, was made for 7 random cases of this sort (1 slower one had not ended, and may do worse). It changed none of 27 barriers by over 0.03 eV, and 1 more had a value in only one of the searches. Rearranged structures are only met by chance, and it met one over 0.1 eV below the usual search's lowest in none of those cases.", "In 4 random cases at steps, one more layer with a finer k-mesh and more vacuum changed barriers by a mean of 0.02 eV (4% of their mean size) and at most 0.05 eV, and adsorption energies by a mean of 0.01 eV (1% or less of their mean size) and at most 0.01 eV. It changed one case's Ehrlich–Schwoebel barriers by more, from +0.09 to -0.06 eV by a hop, and from -0.07 to -0.16 by exchange. Wider terraces weren't tried. "], "meanings": "An adsorption energy is from the clean slab and the free atom, and is negative where the atom binds. The terrace's hop runs along the step, between the first and second rows behind the edge's own. A barrier for descending counts from the lowest site at the brink, or from the terrace's if the brink has none. An Ehrlich–Schwoebel barrier is the descent's saddle less that of the terrace's hop. In an exchange the adatom takes the place of an atom of the edge, and pushes it out to the step's foot. Exchange on the terrace and along the foot isn't covered, though on some (100) faces it is the terrace's easier move.", "energies_eV": {"barrier for hopping on the terrace": {"RPBE": 0.143, "r²SCAN+rVV10": 0.056}, "barrier for hopping along the step's foot": {"RPBE": 0.364, "r²SCAN+rVV10": 0.394}, "barrier for descending by a hop": {"RPBE": 0.62, "r²SCAN+rVV10": 0.713}, "Ehrlich–Schwoebel barrier, by a hop": {"RPBE": 0.489, "r²SCAN+rVV10": 0.746}, "barrier for descending by exchange": {"RPBE": 0.393, "r²SCAN+rVV10": 0.282}, "Ehrlich–Schwoebel barrier, by exchange": {"RPBE": 0.262, "r²SCAN+rVV10": 0.315}, "energy at the step's foot, from the terrace": {"RPBE": -0.676, "r²SCAN+rVV10": -0.695}, "adsorption energy at the step's foot": {"RPBE": -4.049, "r²SCAN+rVV10": -4.524}}, "rates_per_second": {"about": "At 25, 100, 250 and 400 °C, for crossing one copy of that saddle from the site that its barrier counts from, by transition-state theory with no tunnelling or recrossing. Every method takes RPBE's prefactors, which treat the adatom alone, on a held slab, as a quantum harmonic oscillator. The prefactors haven't been checked against measurements, and an error of 0.1 eV in a barrier changes a rate 49-fold at 25 °C and 5.6-fold at 400 °C.", "hopping on the terrace": {"prefactor": "2.6e12, 2.6e12, 2.6e12, 2.6e12 (from vibrations of 3.0, 3.1 and 6.4 THz at the site, and 3.6 and 6.4 THz across the saddle)", "note": "The barrier is under 3 kT from 25 °C in r²SCAN+rVV10, and from 400 °C in RPBE. The motion is then no longer by separate hops, and the rate is only a scale.", "RPBE": "1.0e10, 3.1e10, 1.1e11, 2.2e11", "r²SCAN+rVV10": "3.0e11, 4.6e11, 7.6e11, 1.0e12"}, "hopping along the step's foot": {"prefactor": "4.2e12, 4.2e12, 4.2e12, 4.2e12 (from vibrations of 3.8, 4.3 and 5.7 THz at the site, and 3.7 and 6.0 THz across the saddle)", "RPBE": "3.0e6, 5.1e7, 1.3e9, 7.8e9", "r²SCAN+rVV10": "9.2e5, 2.0e7, 6.7e8, 4.7e9"}, "descending by a hop": {"prefactor": "2.8e12, 2.8e12, 2.8e12, 2.8e12 (from vibrations of 3.0, 3.3 and 6.4 THz at the site, and 3.6 and 6.3 THz across the saddle)", "RPBE": "9.3e1, 1.2e4, 3.0e6, 6.4e7", "r²SCAN+rVV10": "2.5e0, 6.6e2, 3.8e5, 1.3e7"}, "descending by exchange": {"prefactor": "2.6e12, 2.6e12, 2.6e12, 2.6e12 (assumed to be that for hopping on the terrace, so these rates may be tenfold off or more)", "RPBE": "6.0e5, 1.3e7, 4.3e8, 3.0e9", "r²SCAN+rVV10": "4.5e7, 4.1e8, 5.0e9, 2.0e10"}}, "sites_and_saddles_in_RPBE": {"terrace site": {"nearest_neighbours_A": "2 Co at 2.31, 1 Co at 2.32", "distance_beyond_the_edge's_row_A": -2.8, "height_over_the_edge's_row_A": 1.81, "most_displaced_atom_of_the_slab": "Co, by 0.07 Å", "adatom's_Bader_charge_e": -0.04, "adatom's_Hirshfeld_moment_muB_along_the_top_layer's": 0.97, "change_in_the_work_function_eV": -0.31, "atoms_around_the_adatom_A": "Ni 0.00 0.00 0.00; Co -1.32 -1.04 -1.58; Co 1.32 -1.04 -1.58; Co 0.00 1.16 -2.01; Co 0.00 -3.07 -1.21; Co -2.51 1.11 -2.01; Co 2.51 1.11 -2.01; Co 0.00 -0.71 -3.68"}, "saddle on the terrace": {"energy_over_the_terrace_site_eV": 0.143, "nearest_neighbours_A": "2 Co at 2.27, 1 Co at 2.57", "distance_beyond_the_edge's_row_A": -3.29, "height_over_the_edge's_row_A": 1.83, "most_displaced_atom_of_the_slab": "Co, by 0.11 Å", "adatom's_Bader_charge_e": -0.04, "adatom's_Hirshfeld_moment_muB_along_the_top_layer's": 0.97, "change_in_the_work_function_eV": -0.32, "adatom's_rough_share_of_the_motion_along_the_path": 0.93, "atoms_around_the_adatom_A": "Ni 0.00 0.00 0.00; Co 0.50 -1.59 -1.54; Co -0.85 0.70 -1.98; Co 1.67 0.62 -1.85; Co -2.03 -1.46 -1.47; Co 0.45 2.76 -2.38; Co 2.98 -1.51 -1.53; Co -0.80 -3.61 -1.15; Co -0.81 -1.20 -3.61; Co -3.34 0.64 -1.95; Co 0.46 0.93 -4.04; Co 1.71 -1.20 -3.62; Co 1.73 -3.63 -1.16"}, "site at the brink": {"energy_over_the_terrace_site_eV": 0.012, "nearest_neighbours_A": "1 Co at 2.30, 2 Co at 2.32", "distance_beyond_the_edge's_row_A": -0.68, "height_over_the_edge's_row_A": 1.79, "most_displaced_atom_of_the_slab": "Co, by 0.07 Å", "adatom's_Bader_charge_e": -0.09, "adatom's_Hirshfeld_moment_muB_along_the_top_layer's": 0.94, "change_in_the_work_function_eV": -0.24, "atoms_around_the_adatom_A": "Ni 0.00 0.00 0.00; Co 0.00 1.13 -2.01; Co -1.31 -1.06 -1.60; Co 1.31 -1.06 -1.59; Co -2.50 1.06 -1.99; Co 2.51 1.06 -1.99; Co 0.00 -0.77 -3.65"}, "saddle of the descent by a hop": {"energy_over_the_terrace_site_eV": 0.632, "nearest_neighbours_A": "2 Co at 2.25", "distance_beyond_the_edge's_row_A": 1.03, "height_over_the_edge's_row_A": 1.53, "most_displaced_atom_of_the_slab": "Co, by 0.04 Å", "adatom's_Bader_charge_e": -0.05, "adatom's_Hirshfeld_moment_muB_along_the_top_layer's": 0.99, "change_in_the_work_function_eV": -0.22, "adatom's_rough_share_of_the_motion_along_the_path": 0.94, "atoms_around_the_adatom_A": "Ni 0.00 0.00 0.00; Co 1.29 0.72 -1.69; Co -1.30 0.72 -1.69; Co 0.00 2.79 -2.06; Co 1.26 -1.18 -3.27; Co -1.27 -1.18 -3.27; Co 0.00 0.96 -3.75; Co 3.75 0.68 -1.71; Co -3.75 0.69 -1.71"}, "saddle of the descent by exchange": {"energy_over_the_terrace_site_eV": 0.405, "nearest_neighbours_A": "1 Co at 2.28, 1 Co at 2.35, 1 Co at 2.39, 1 Co at 2.59", "distance_beyond_the_edge's_row_A": -0.58, "height_over_the_edge's_row_A": 1.24, "most_displaced_atom_of_the_slab": "Co, by 1.24 Å, with its neighbours 1 Co at 2.20, 1 Ni at 2.28, 1 Co at 2.34, 1 Co at 2.53, 1 Co at 2.58 Å", "adatom's_Bader_charge_e": -0.14, "adatom's_Hirshfeld_moment_muB_along_the_top_layer's": 0.89, "change_in_the_work_function_eV": -0.1, "adatom's_rough_share_of_the_motion_along_the_path": 0.32, "atoms_around_the_adatom_A": "Ni 0.00 0.00 0.00; Co -0.68 -1.91 -1.04; Co 1.16 1.37 -1.51; Co -1.36 1.31 -1.46; Co 2.25 -0.74 -1.05; Co -2.68 -0.70 -1.03; Co 1.14 -0.58 -3.12; Co -1.32 -0.57 -3.08; Co -0.10 1.57 -3.59; Co -0.10 3.43 -1.92; Co 0.02 -2.80 -2.92; Co 3.66 1.27 -1.49"}, "site at the step's foot": {"energy_over_the_terrace_site_eV": -0.676, "nearest_neighbours_A": "2 Co at 2.38, 2 Co at 2.43, 1 Co at 2.51", "distance_beyond_the_edge's_row_A": 2.12, "height_over_the_edge's_row_A": -0.01, "most_displaced_atom_of_the_slab": "Co, by 0.04 Å", "adatom's_Bader_charge_e": -0.08, "adatom's_Hirshfeld_moment_muB_along_the_top_layer's": 0.87, "change_in_the_work_function_eV": -0.08, "atoms_around_the_adatom_A": "Ni 0.00 0.00 0.00; Co 1.29 0.18 -1.99; Co -1.30 0.18 -1.99; Co 1.26 2.04 -0.39; Co -1.27 2.04 -0.39; Co 0.00 -1.94 -1.60; Co 0.00 2.33 -2.45; Co 2.51 -1.96 -1.63; Co -2.52 -1.96 -1.63; Co 0.00 0.49 -4.16"}, "saddle along the step's foot": {"energy_over_the_terrace_site_eV": -0.312, "nearest_neighbours_A": "1 Co at 2.27, 1 Co at 2.40, 1 Co at 2.48, 1 Co at 2.56", "distance_beyond_the_edge's_row_A": 2.57, "height_over_the_edge's_row_A": -0.14, "most_displaced_atom_of_the_slab": "Co, by 0.20 Å", "adatom's_Bader_charge_e": -0.05, "adatom's_Hirshfeld_moment_muB_along_the_top_layer's": 0.89, "change_in_the_work_function_eV": -0.11, "adatom's_rough_share_of_the_motion_along_the_path": 0.92, "atoms_around_the_adatom_A": "Ni 0.00 0.00 0.00; Co -0.26 0.72 -2.13; Co 1.04 -1.48 -1.57; Co -0.24 2.43 -0.40; Co -1.48 -1.44 -1.52; Co 2.25 0.65 -1.88; Co 2.26 2.53 -0.34; Co -2.76 0.66 -1.92; Co -2.74 2.56 -0.36; Co -0.23 -3.60 -1.17; Co 1.03 2.81 -2.43; Co -0.24 -1.18 -3.70; Co -1.52 2.81 -2.43; Co 3.54 -1.48 -1.61"}}, "clean_surface": {"work_function_eV": {"RPBE": 4.56, "r²SCAN+rVV10": 4.88}, "largest_Hirshfeld_moment_of_an_atom_muB": {"RPBE": 1.95, "r²SCAN+rVV10": 1.96}}, "free_atom": {"moment_muB": {"RPBE": 2.0, "r²SCAN+rVV10": 2.0}}, "run_times": ["r²SCAN+rVV10 relaxation of a bulk metal in the DFT code (1 atoms): 13 s on 8 vCPUs (AMD EPYC).", "r²SCAN+rVV10 relaxation of a clean slab (80 atoms): 780 s on 16 vCPUs (AMD EPYC).", "RPBE relaxation of a bulk metal in the DFT code (1 atoms): 6 s on 8 vCPUs (AMD EPYC).", "RPBE relaxation of a clean slab, 2 runs (80 atoms): 115 to 316 s each on 16 vCPUs (AMD EPYC, AMD EPYC 9755).", "search for sites and paths on the learned potential PET-OMat-S v1.0.0 (81 atoms): 114 s on 8 vCPUs (Intel Xeon).", "RPBE single points that steer the search in the DFT code, 6 runs (81 atoms): 12 to 24 s each on one H100.", "search for sites and paths on the learned potential PET-OMat-S v1.0.0, corrected to the DFT points so far, 3 runs (81 atoms): 226 to 266 s each on 8 vCPUs (AMD EPYC).", "RPBE points that settle a minimum, and its search for lower states, in the DFT code, 6 runs (81 atoms): 28 to 39 s each on one H100.", "RPBE points that settle a saddle, and its search for lower states, in the DFT code, 4 runs (81 atoms): 35 to 83 s each on one H100.", "RPBE single point of a clean slab, with the search for lower states, in the DFT code (80 atoms): 1,162 s on 16 vCPUs (Intel Xeon).", "RPBE states of a free atom in the DFT code (1 atoms): 18 s on 8 vCPUs (AMD EPYC).", "RPBE single points for the adatom's vibrations in the DFT code, 6 runs (81 atoms): 26 to 40 s each on one H100.", "r²SCAN+rVV10 single point of a clean slab, with the search for lower states, in the DFT code (80 atoms): 1,119 s on 16 vCPUs (AMD EPYC).", "r²SCAN+rVV10 states of a free atom in the DFT code (1 atoms): 150 s on 8 vCPUs (AMD EPYC).", "r²SCAN+rVV10 points that settle a minimum, and its search for lower states, in the DFT code, 3 runs (81 atoms): 47 to 83 s each on one H100.", "r²SCAN+rVV10 points that settle a saddle, and its search for lower states, in the DFT code, 4 runs (81 atoms): 61 to 93 s each on one H100."]}